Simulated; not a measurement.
{"formula": "HfZrFe2Ir2Al2", "space_group": "P-4m2", "property": "Bader charges", "method": {"name": "r²SCAN, with Bader's analysis of the density", "program": "our DFT code", "known_error": "In our tests on over 100 crystals, our DFT code's and VASP's mean charges of an element differed by 0.01 e in the median, and by about 0.3 e at most, in perchlorates, where our DFT code's match a calculation with all the electrons."}, "notes": ["Sites are numbered by element in the order of the structure's list, and are given only where an element's atoms differ by 0.05 e or more.", "A Bader charge is not an oxidation state: in a salt it's usually smaller, and in an alloy it also counts how the atoms share the space.", "Our own script averages the atoms' charges, and gives any maximum of the density on a bond between two like atoms of a non-metal or metalloid to those atoms.", "The values leave out spin–orbit coupling.", "The remaining notes are on the crystal's structure and ground state.", "r²SCAN puts the magnetic metals Cr, Fe and Co too low in energy beside many of their compounds, so one that has been made can seem unstable, most of all where that element is among its competing phases.", "In an intermetallic compound, boride, carbide or silicide of a transition metal, the gap in r²SCAN can be too wide as well as too narrow."], "structure": {"cell": {"a": 4.359, "c": 6.166}, "sites": [["Hf", "1a", 0, 0, 0], ["Zr", "1c", 0.5, 0.5, 0.5], ["Fe", "2g", 0, 0.5, 0.2486], ["Ir", "2g", 0, 0.5, 0.7518], ["Al", "1b", 0.5, 0.5, 0], ["Al", "1d", 0, 0, 0.5]], "relaxed_in": "r²SCAN", "starting_structure": "a calculated one from the Open Quantum Materials Database"}, "values": {"mean_charges_e": {"Hf": 1.65, "Zr": 1.64, "Fe": -0.62, "Ir": -2.85, "Al": 1.83}, "charges_of_unlike_sites_e": {"Al1": 1.86, "Al2": 1.8}, "mean_basin_volumes_Å3": {"Hf": 11.8, "Zr": 11.7, "Fe": 14.7, "Ir": 25.8, "Al": 6.3}}, "ground_state": {"method": "r²SCAN", "program": "our DFT code", "energy_above_hull_meV_per_atom": 87, "magnetic_order": "none"}, "run_times": {"this_property": ["Our DFT code, r²SCAN single point with Bader charges (8 atoms, 360 k-points): 25 s on 4 vCPUs (AMD EPYC)."]}}